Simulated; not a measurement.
{"formula": "MgO", "space_group": "Fm-3m", "property": "point defect", "of": {"defect": "interstitial C"}, "method": {"name": "r²SCAN supercell at one k-point, searched from several starting structures in PBEsol, relaxed in VASP, given its energies by single points in our DFT code, corrected for its size, and set against HSE06's band edges, with VASP's changes of energy in a larger supercell of 160 atoms", "program": "VASP 6.6.1 for the supercells' structures, with our DFT code for their energies, our DFT code for the band edges and the permittivity, and pydefect 0.10.1 for the correction", "known_error": "This sort of defect wasn't checked systematically, but donors' levels deeper than 0.1 eV were 0.4 eV from measured ones on average, and anion vacancies' 0.6 eV; formation energies were 0.5 eV off for Schottky and Frenkel pairs, nearly all in halides, and a like calculation of neutral oxygen vacancies was 0.8 eV off; those tests had no larger supercell. All those tests but the oxygen vacancies' had VASP's energies for the supercells, and not our DFT code's. The cells weren't relaxed again in our DFT code, which would usually change the energies only slightly."}, "notes": ["The remaining notes are on the crystal's structure and ground state.", "The gap in r²SCAN is typically 20 to 30% too narrow, by our tests."], "caution": "Some of these results are doubtful; see the notes after them.", "values": {"host_band_gap_eV": 6.54, "stable_charges": null, "transition_levels": [{"charges": "+4/+3", "above_valence_band_eV": null, "below_conduction_band_eV": null}], "formation_energy_with_fermi_level_at_valence_band_top_eV": {"+4": -1.85, "+3": null}, "formation_energy_with_fermi_level_in_mid_gap_eV": null, "growth_for_these_energies": {"favours_the_defect": "most", "chemical_potentials_from_elements_at_0_K_eV": {"C": 0.0}, "in_equilibrium_with": ["elemental C"]}, "unpaired_electrons": {"+4": 0, "+3": 1}}, "structure": {"cell": {"a": 4.204}, "sites": [["Mg", "4a", 0, 0, 0], ["O", "4b", 0.5, 0.5, 0.5]], "relaxed_in": "r²SCAN", "starting_structure": "a measured one from the Crystallography Open Database"}, "ground_state": {"method": "r²SCAN", "program": "our DFT code", "energy_above_hull_meV_per_atom": 0, "magnetic_order": "none"}, "notes_on_the_results": {"notes": ["Charges from +4 to −2 were calculated, in a supercell of 78 atoms whose images lie 9.9 Å apart. There, at one mean-value k-point, away from Γ, VASP relaxed 23 defect structures with PBEsol, and then, with r²SCAN, the best at each charge that the defect held. A relaxation stops, often at its first step in the second functional, once it is predicted to gain under 4 meV more in the first or 8 meV in the second, and that gain is counted. One that runs out of steps may have up to 50 meV left. The size correction (after Kumagai and Oba) uses a static permittivity of 9.8.", "Aligned by the mean electrostatic potential, HSE06's valence-band top lies 0.84 eV below r²SCAN's, and its conduction-band bottom 0.04 eV above r²SCAN's, whose gap is 5.66 eV with the supercell's settings. Unless it is said below, a deep level stays put while those edges move, so its depth changes by that edge's shift.", "The formation energies and levels are from single points in our DFT code with r²SCAN, at the same k-point, on the structures that VASP relaxed: the perfect cell's and the defect's at charges of +4, +3, +2, +1, 0, −1 and −2, and also as the trapped electron distorts it. The elements' energies are our DFT code's too, as the chemical potentials are. The structures, the spins, the orbitals that decide which states count, the changes in the larger supercell and the relaxation that follows a capture are VASP's. So are r²SCAN's own gap and band edges above.", "With r²SCAN, VASP also relaxed the states that are stable or nearly so in a larger supercell, of 160 atoms whose images lie 12.6 Å apart, and corrected them likewise. That changed their energies by −0.09 eV at +4, −0.05 eV at +3 with the electron trapped, +0.02 eV at +2, −0.04 eV at +1, −0.05 eV at 0, +0.01 eV at −1 and +0.02 eV at −2. The results include those changes, while the structures, the relaxation that follows a capture and any other state's energy are the first cell's. Counting from the valence-band top, the first cell alone gave (+4/+3) at 1.79 eV; (+3/+1) unsettled at 2.53 eV; (+1/0) at 2.99 eV; (0/−1) at 5.36 eV; (−1/−2) at 5.80 eV. Not all of that is settled.", "The charges' crossing (+4/+1) lies 2.30 eV above the valence-band top.", "At a charge of +1, with one unpaired electron and 57% of the atoms' spin on one C, it has 1 O at 1.22 Å. At a charge of +4, it has 4 O at 1.41 Å. At a charge of 0, with two unpaired electrons and 79% of the atoms' spin on one C and one O, it has 1 O at 1.30 Å, and one O atom has moved 0.9 Å away from it. At a charge of −1, with one unpaired electron and 76% of the atoms' spin on one C and one O, it has 1 O at 1.40 Å, and one O atom has moved 1.1 Å away from it. At a charge of −2, it has 1 O at 1.52 Å, and one O atom has moved 1.4 Å away from it. At a charge of +3 the defect has the localised electron. 39% of its orbital is on one C, with 51% in all on four O nearby. The C's 4 bonds to O, of 1.41 Å, change by between −0.03 and +0.87 Å. The C moves 0.34 Å relative to those neighbours. A bond breaks between one C and one O, which part from 1.41 to 2.28 Å.", "At a charge of +2 it or the atoms near it can rearrange, but the best such structure that was found misses being stable by 0.73 eV where it comes nearest: it has 1 O at 1.16 Å.", "The following capture's numbers are only for information, and aren't settled, since the energy of one of its two charges isn't. At a charge of +1 the defect can capture an electron from the conduction-band bottom, which frees 3.56 eV. The atoms then move, and give 1.60 eV to phonons, so the emission peaks at 1.97 eV. Of that relaxation, 0.51 eV is the correction for the cell's size, mostly for the ions' polarisation beyond it. The motion and its forces are only those within the cell. By the forces that set off that motion, the phonons' mean energy is 106 meV, and so the Huang–Rhys factor is 15. That makes the band 0.97 eV wide at half its height in the cold, and 0.99 eV at 300 K. The two states' parabolas cross 0.61 eV up, which is the classical barrier to capture without light. Any error in HSE06's gap passes into these energies.", "At a charge of +3 the electron is loosely trapped. In our tests such ones came out up to 1.1 eV deeper than in HSE06, so that charge's energy and levels aren't settled. The closed shell at a charge of +2 came out unstable beside a stable open one, from whose structure it wasn't started. So a lower form or spin of it may have been missed, and its energy and levels aren't settled. That charge may be the lowest in mid-gap, so the energy there isn't settled. Whether a charge more negative than +3 is stable isn't known, since that turns on an energy that this method can't give.", "These numbers aren't settled, and are only for information. The charges that came out stable are +4, +3, +1, 0, −1 and −2. With the Fermi level at the valence-band top, the formation energy came out at −0.02 eV at a charge of +3, 3.25 eV at +2, 5.04 eV at +1, 8.03 eV at 0, 13.44 eV at −1 and 19.25 eV at −2. A localised carrier's energy is from an orbital of the distorted cell without it, and moves with its band edge from r²SCAN to HSE06. Counted from the valence-band top, the runs put the level (+4/+3) at 1.83 eV, the level (+3/+1) at 2.53 eV, the level (+1/0) at 2.98 eV, the level (0/−1) at 5.41 eV and the level (−1/−2) at 5.82 eV. In mid-gap the formation energy came out at 8.03 eV.", "With the Fermi level less than 0.46 eV above the valence-band top its energy is below zero, so it would form until it had pushed the Fermi level back.", "The size correction reaches 4.0 eV in the first supercell, so the energy at a charge of +4 is less sure. Each charge's spin was chosen at a k-point that splits degenerate levels, and in PBEsol unless another came close there, so a higher one may be the true one. Only its likeliest places were calculated, so a lower one may have been missed. Only the nearest neighbours are listed, so longer bonds may be left out. HSE06 often makes so wide a gap too narrow, by a few tenths of an eV or, in the widest, by over 2 eV, so levels may lie further from one edge or both than is given, and one just inside the true gap may be missed. The edges' error also passes into the formation energies of charged states, and of those with a shallow or localised carrier.", "This defect has no settled list of stable charges in r²SCAN, HSE06 or DD-RSH-CAM, so the functionals aren't compared on those, or on whether it has donor or acceptor levels. Of the levels that can be compared, (−1/−2) differs most: HSE06 and DD-RSH-CAM put it 88% and 83% of the way up their gaps, and differ by 5% of the gap. Levels that aren't settled in r²SCAN, HSE06 or DD-RSH-CAM are left out of this comparison, and the functionals may differ more on those. These results aren't independent: each hybrid starts from r²SCAN's structures and spins and tries no other charge, and r²SCAN takes HSE06's band edges. The programs differ too, since r²SCAN's energies are our DFT code's and a hybrid's are VASP's, which can account for part of any disagreement. In r²SCAN, the two programs put this defect's levels up to 0.07 eV apart, or 1.1% of the gap.", "The remaining notes are on the crystal's structure and ground state.", "Learned potentials relaxed some other structures of this formula and put them higher, and DFT didn't calculate them, so one may still be lower."]}, "run_times": {"this_property": ["Our DFT code, r²SCAN single point, 10 runs: from 4 s (2 atoms, 8×8×8 k-mesh) to 74 s (79 atoms, 1 k-point, spin-polarised, charged cell) on 4 vCPUs (Intel Xeon), summing to 7.3 min.", "Our DFT code, HSE06 single point (2 atoms, 7×7×7 k-mesh): 2 s on 16 vCPUs (Intel Xeon).", "Our DFT code, r²SCAN single point with band energies, 2 runs (2 atoms, 10×10×10 k-mesh): 4 s (bands at 49 k-points) and 6 s (bands at 4 k-points) on 4 vCPUs (Intel Xeon).", "Our DFT code, r²SCAN DFPT Γ-point phonons, permittivity and Born charges with their ground state (2 atoms, 8×8×8 k-mesh, further k-points of its own for the field's response): 7 s on 4 vCPUs (Intel Xeon).", "pydefect, finite-size charge corrections, 36 runs: 2 to 4 s each on 4 vCPUs, summing to 76 s.", "Its runs, timed or not, include those on the perfect crystal, and any on an element, but not those behind its hull of competing phases."]}}